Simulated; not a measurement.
{"material": "amorphous SiO₂/largely crystalline HfO₂ with an oxide layer of 50% Be and 50% Tm", "family": "dipole layers between amorphous silica and largely crystalline hafnia", "design": {"dopant": "Be", "codopant": "Tm", "share": 50}, "added_cations_1e14_per_cm2": {"Be": 3.63, "Tm": 3.63}, "method": "Learned potentials made this structure. NEP89 quenched the two films, and PET-MAD relaxed them, and then, with every mass set to 25 u, melted the middle of the stack at 5000 K, held it at 3200 K for 4.5 ps, cooled it to 1400 K in 9 ps and then to 100 K, and relaxed it. r²SCAN in our DFT code at 500 eV (PAW, Γ point, dipole correction) then relaxed it for up to 12 steps, towards 0.12 eV/Å. Atoms tagged 0 stayed where the potentials put them, and those tagged 2 moved as one body. The undoped stacks' and crystalline oxides' values were calculated beforehand in our DFT code, with the same PAW files. A threshold shift is the vacuum step of a blank, which is the same stack with a layer of HfO₂, less this stack's. The learned potential is poor for open 4f shells, so it melted Lu in place of Tm, and only the DFT relaxation tells the two apart. There Tm is trivalent, with its 4f electrons held in the core, so their levels are left out of the gap.", "check_against_measurements": "This method missed its check: for six elements, differences between mean shifts were 0.32 V off, where 0.25 was allowed and predicting no change gives 0.44. That supports a large change's direction, and not its size. The other quantities are unchecked. No measured shift was compared for Be. No measured shift was compared for Tm.", "limits": "There is no silicon channel, gate metal or fixed charge, and the layer was put at the interface by hand. The potentials have no explicit long-range electrostatics. PET-MAD's energies favour large dipoles more than r²SCAN's do, so it probably exaggerates differences between layers. The slab's free faces can set its gap. The melt's height is fixed by an assumed volume for each oxide, which the added thickness mostly repeats.", "note": "This is one small glass. Its step scatters from glass to glass by 0.6 to 1.2 V, depending on the layer, so only the mean of many is a prediction. A state's shares are as our DFT code divides it among the atoms, and another division would give other shares.", "caution": "Some of these results are doubtful; see the notes after them.", "zero_of_the_shifts": "The blank only adds HfO₂ to HfO₂, which should shift nothing, yet its vacuum step lies 0.26 ± 0.05 V from that of the stack with no layer, for an unknown cause. So the zero of these shifts is unsure by about that much, and those from the blank were mostly more negative than the measured ones. This layer's mean shift is negative from the blank and positive from the stack with no layer, so the calculation doesn't show which way it moves a threshold.", "threshold_shift_of_all_cells_V": {"mean": -0.06, "standard_error": 0.083, "cells": 127, "mean_from_the_stack_with_no_layer": 0.203}, "r2SCAN": {"vacuum_step_hafnia_less_silica_eV": -2.961, "slab_gap_eV": 3.361, "highest_filled_state_shares": {"O": 0.95, "Si": 0.05, "Hf": 0.0, "Be": 0.0, "Tm": 0.01}, "lowest_empty_state_shares": {"O": 0.41, "Si": 0.0, "Hf": 0.58, "Be": 0.0, "Tm": 0.0}, "threshold_shift_V": 1.3, "largest_force_left_eV_per_angstrom": 0.058, "dopants": {"Be": {"effective_coordination_number": 3.54, "oxygen_bond_angstrom": 1.611, "share_of_its_oxygens_on_Si": 0.38, "share_of_its_oxygens_on_Hf": 0.77}, "Tm": {"effective_coordination_number": 4.73, "oxygen_bond_angstrom": 2.174, "share_of_its_oxygens_on_Si": 0.61, "share_of_its_oxygens_on_Hf": 0.5}}, "Si_O_Si_bridges": 39, "oxygens_on_one_Si": 17, "O_O_bonds": 0}, "structure_from_the_learned_potentials": {"cell_angstrom": [10.5, 10.5, 28.0], "elements": "O O O O O O Si O O O O Si O Si O O O O O O Si Si O O O Si O O Si Si O O Si O O O Si Si O O O Si O Si O Si O O O O O Si Si Si O O Si Si O Si O Si O Si O O O Si O O O Si O Hf Hf O O Hf O Hf Hf O O Hf O O Hf O O O O O Hf Hf Hf O O O O O O Hf O Hf O O O Hf O Hf O Hf Hf Hf O O Hf O O O O O O Hf O O O O O O O O Hf O O O Hf Hf O O Hf Hf O O O O Be Be Be O O Tm O O Tm Be O Tm O O Tm O", "tags": "011100101001001010101011100101000010110010110100011001110010010011011101122211221122222221111111222122221222111221111121211112221121122121222111111111111111111111", "positions_angstrom": [[5.513, 0.102, 5.363], [9.73, 0.425, 9.478], [1.62, 10.197, 16.614], [6.094, 7.582, 10.466], [1.048, 9.253, 6.127], [4.401, 6.578, 8.251], [5.875, 3.906, 9.771], [0.268, 1.223, 5.322], [6.012, 1.211, 12.639], [9.171, 1.807, 7.308], [7.974, 6.078, 5.194], [7.045, 1.439, 13.954], [6.774, 4.021, 6.172], [9.333, 6.546, 7.936], [8.111, 1.198, 11.242], [2.059, 8.61, 8.44], [8.872, 9.112, 11.289], [5.366, 3.629, 8.254], [9.479, 6.577, 9.493], [2.837, 3.448, 8.814], [5.035, 7.777, 9.209], [8.251, 4.642, 5.972], [7.357, 4.452, 9.976], [9.132, 6.476, 12.222], [10.227, 1.015, 14.935], [6.03, 10.327, 8.377], [4.247, 4.987, 6.209], [6.244, 0.004, 9.981], [10.263, 1.562, 8.461], [2.304, 8.308, 10.011], [8.074, 7.434, 7.381], [4.642, 2.486, 5.955], [9.298, 1.867, 5.688], [9.106, 3.44, 5.25], [0.017, 0.635, 11.993], [2.879, 0.58, 5.862], [6.521, 1.203, 11.046], [4.42, 5.203, 12.236], [4.71, 0.629, 7.836], [7.489, 8.835, 5.267], [1.834, 9.97, 13.558], [4.408, 0.924, 6.246], [4.688, 6.771, 12.468], [1.547, 0.048, 12.024], [7.22, 0.104, 7.324], [9.759, 2.482, 14.387], [5.75, 8.758, 8.14], [9.016, 5.047, 7.362], [2.831, 7.26, 6.306], [2.738, 1.085, 11.845], [1.515, 9.384, 10.908], [1.318, 0.357, 6.242], [1.547, 7.996, 7.033], [1.515, 3.624, 9.556], [4.428, 10.124, 15.514], [0.93, 4.54, 10.736], [7.268, 7.373, 5.948], [4.265, 6.544, 6.629], [5.007, 9.22, 12.84], [5.257, 3.793, 6.641], [1.049, 0.831, 7.779], [5.668, 7.966, 12.007], [5.643, 7.14, 5.987], [7.098, 10.354, 5.712], [5.771, 2.442, 10.449], [3.912, 8.55, 10.1], [0.276, 7.023, 7.316], [9.319, 0.139, 11.004], [5.073, 4.607, 13.611], [0.091, 2.937, 9.211], [8.124, 0.929, 5.05], [8.738, 7.989, 12.502], [9.794, 2.869, 18.242], [0.442, 1.91, 22.519], [0.443, 7.165, 22.518], [5.695, 3.064, 22.941], [9.539, 9.621, 16.579], [6.117, 2.568, 17.072], [9.196, 8.315, 22.942], [9.193, 9.75, 21.414], [0.7, 2.098, 19.317], [3.74, 5.89, 17.926], [2.188, 8.313, 22.944], [7.442, 7.167, 22.522], [7.442, 0.661, 20.933], [3.942, 0.661, 20.931], [2.193, 4.5, 21.421], [5.693, 8.315, 22.95], [9.193, 5.873, 22.891], [1.85, 4.378, 16.395], [5.261, 3.868, 18.579], [0.814, 7.803, 15.969], [2.212, 4.107, 14.34], [3.98, 7.874, 18.987], [8.044, 7.068, 19.194], [9.264, 8.596, 19.225], [7.446, 3.387, 21.126], [3.943, 5.912, 20.936], [0.446, 5.904, 20.938], [8.366, 2.315, 13.547], [0.444, 3.378, 21.128], [3.942, 7.163, 22.522], [5.69, 0.623, 22.888], [2.192, 9.748, 21.412], [2.798, 4.917, 12.399], [0.442, 8.628, 21.119], [2.195, 5.871, 22.892], [5.694, 4.504, 21.416], [1.774, 4.348, 19.289], [3.479, 10.449, 17.312], [0.418, 3.424, 13.762], [5.692, 9.752, 21.418], [9.196, 4.502, 21.42], [5.874, 5.719, 17.282], [7.306, 0.03, 14.637], [4.707, 4.296, 16.034], [9.314, 1.128, 16.954], [5.932, 7.046, 18.928], [2.191, 3.06, 22.949], [4.858, 4.772, 10.756], [3.943, 3.386, 21.132], [2.392, 1.891, 18.457], [10.411, 0.439, 18.519], [2.263, 6.574, 16.578], [7.091, 7.954, 12.887], [9.192, 0.62, 22.886], [3.944, 8.635, 21.133], [0.442, 0.654, 20.934], [0.93, 6.766, 18.264], [4.837, 9.61, 18.711], [7.442, 5.914, 20.938], [7.444, 1.216, 17.458], [0.332, 9.494, 14.947], [9.193, 3.063, 22.946], [5.691, 5.873, 22.89], [3.32, 8.216, 17.131], [7.443, 1.917, 22.515], [3.302, 3.689, 17.858], [7.442, 8.635, 21.131], [2.191, 0.618, 22.884], [3.942, 1.913, 22.517], [0.463, 8.915, 17.987], [2.183, 9.262, 19.245], [9.32, 3.064, 15.826], [9.342, 5.345, 19.291], [6.103, 2.365, 14.938], [1.908, 5.6, 11.288], [0.597, 5.678, 19.33], [4.894, 3.379, 14.651], [7.228, 4.23, 16.955], [5.569, 6.777, 15.582], [5.996, 8.861, 14.812], [7.924, 6.551, 17.334], [4.261, 1.876, 17.056], [9.174, 5.072, 10.745], [4.642, 5.672, 14.887], [9.544, 8.619, 13.744], [3.866, 0.549, 13.556], [3.046, 5.977, 14.793], [2.002, 6.858, 10.558], [9.225, 4.694, 17.209], [3.476, 2.63, 14.31]]}, "structure_after_r2SCAN": {"cell_angstrom": [10.5, 10.5, 28.0], "elements": "O O O O O O Si O O O O Si O Si O O O O O O Si Si O O O Si O O Si Si O O Si O O O Si Si O O O Si O Si O Si O O O O O Si Si Si O O Si Si O Si O Si O Si O O O Si O O O Si O Hf Hf O O Hf O Hf Hf O O Hf O O Hf O O O O O Hf Hf Hf O O O O O O Hf O Hf O O O Hf O Hf O Hf Hf Hf O O Hf O O O O O O Hf O O O O O O O O Hf O O O Hf Hf O O Hf Hf O O O O Be Be Be O O Tm O O Tm Be O Tm O O Tm O", "tags": "011100101001001010101011100101000010110010110100011001110010010011011101122211221122222221111111222122221222111221111121211112221121122121222111111111111111111111", "positions_angstrom": [[5.513, 0.102, 5.363], [9.751, 0.4, 9.458], [1.772, 10.153, 16.567], [6.123, 7.563, 10.442], [1.048, 9.253, 6.127], [4.401, 6.578, 8.251], [5.886, 3.892, 9.756], [0.268, 1.223, 5.322], [6.093, 1.193, 12.635], [9.171, 1.807, 7.308], [7.974, 6.078, 5.194], [7.157, 1.406, 13.918], [6.774, 4.021, 6.172], [9.333, 6.546, 7.936], [8.149, 1.216, 11.19], [2.059, 8.61, 8.44], [8.908, 9.115, 11.294], [5.366, 3.629, 8.254], [9.474, 6.544, 9.496], [2.837, 3.448, 8.814], [5.047, 7.771, 9.199], [8.251, 4.642, 5.972], [7.378, 4.407, 9.956], [9.196, 6.445, 12.212], [10.359, 0.95, 14.886], [6.03, 10.327, 8.377], [4.247, 4.987, 6.209], [6.258, 0.009, 9.978], [10.263, 1.562, 8.461], [2.325, 8.316, 10.004], [8.074, 7.434, 7.381], [4.642, 2.486, 5.955], [9.298, 1.867, 5.688], [9.106, 3.44, 5.25], [0.042, 0.644, 11.983], [2.879, 0.58, 5.862], [6.556, 1.21, 11.024], [4.5, 5.194, 12.221], [4.71, 0.629, 7.836], [7.489, 8.835, 5.267], [1.914, 9.934, 13.494], [4.408, 0.924, 6.246], [4.778, 6.754, 12.493], [1.578, 0.07, 11.988], [7.22, 0.104, 7.324], [9.882, 2.408, 14.328], [5.75, 8.758, 8.14], [9.016, 5.047, 7.362], [2.831, 7.26, 6.306], [2.745, 1.138, 11.844], [1.542, 9.427, 10.864], [1.318, 0.357, 6.242], [1.547, 7.996, 7.033], [1.524, 3.614, 9.557], [4.536, 10.101, 15.459], [0.989, 4.546, 10.74], [7.268, 7.373, 5.948], [4.265, 6.544, 6.629], [5.094, 9.212, 12.803], [5.257, 3.793, 6.641], [1.049, 0.831, 7.779], [5.739, 7.946, 11.984], [5.643, 7.14, 5.987], [7.098, 10.354, 5.712], [5.766, 2.448, 10.48], [3.934, 8.55, 10.097], [0.276, 7.023, 7.316], [9.349, 0.139, 10.985], [5.174, 4.556, 13.573], [0.093, 2.921, 9.249], [8.124, 0.929, 5.05], [8.807, 7.962, 12.474], [9.967, 2.824, 18.152], [0.613, 1.854, 22.444], [0.614, 7.109, 22.442], [5.866, 3.007, 22.865], [9.697, 9.564, 16.538], [6.297, 2.516, 17.052], [9.367, 8.258, 22.866], [9.364, 9.694, 21.338], [0.844, 2.035, 19.237], [3.904, 5.849, 17.875], [2.359, 8.256, 22.868], [7.613, 7.11, 22.447], [7.613, 0.605, 20.857], [4.113, 0.604, 20.855], [2.364, 4.443, 21.345], [5.864, 8.258, 22.874], [9.364, 5.816, 22.815], [1.99, 4.324, 16.358], [5.42, 3.84, 18.56], [0.985, 7.756, 15.917], [2.347, 4.054, 14.29], [4.158, 7.822, 18.924], [8.216, 7.014, 19.116], [9.431, 8.541, 19.175], [7.617, 3.331, 21.05], [4.114, 5.856, 20.86], [0.617, 5.847, 20.862], [8.489, 2.26, 13.488], [0.615, 3.322, 21.053], [4.113, 7.107, 22.446], [5.861, 0.567, 22.812], [2.363, 9.692, 21.337], [2.878, 4.911, 12.387], [0.614, 8.571, 21.044], [2.366, 5.814, 22.816], [5.865, 4.447, 21.341], [1.944, 4.311, 19.228], [3.624, 10.413, 17.265], [0.547, 3.363, 13.736], [5.863, 9.695, 21.343], [9.367, 4.445, 21.344], [6.05, 5.66, 17.239], [7.427, -0.004, 14.594], [4.878, 4.246, 16.013], [9.456, 1.072, 16.899], [6.111, 6.999, 18.871], [2.362, 3.004, 22.873], [4.899, 4.798, 10.729], [4.114, 3.33, 21.056], [2.542, 1.835, 18.403], [10.561, 0.382, 18.462], [2.426, 6.523, 16.531], [7.165, 7.931, 12.866], [9.363, 0.564, 22.81], [4.115, 8.578, 21.057], [0.613, 0.597, 20.859], [1.069, 6.711, 18.206], [5.029, 9.551, 18.652], [7.613, 5.857, 20.862], [7.594, 1.137, 17.424], [0.452, 9.423, 14.887], [9.364, 3.006, 22.87], [5.862, 5.816, 22.815], [3.467, 8.179, 17.088], [7.614, 1.861, 22.44], [3.471, 3.639, 17.803], [7.613, 8.578, 21.056], [2.362, 0.562, 22.809], [4.113, 1.857, 22.441], [0.636, 8.867, 17.921], [2.358, 9.219, 19.191], [9.413, 2.989, 15.76], [9.512, 5.272, 19.222], [6.263, 2.35, 14.925], [1.976, 5.595, 11.279], [0.753, 5.612, 19.26], [5.032, 3.334, 14.632], [7.408, 4.177, 16.979], [5.721, 6.707, 15.542], [6.111, 8.818, 14.779], [8.109, 6.522, 17.261], [4.442, 1.837, 17.052], [9.206, 5.006, 10.73], [4.789, 5.609, 14.857], [9.639, 8.555, 13.721], [3.945, 0.518, 13.489], [3.206, 5.916, 14.777], [2.03, 6.89, 10.618], [9.424, 4.662, 17.107], [3.613, 2.59, 14.314]]}, "notes_on_the_results": {"known_limit": "Where our DFT code holds a lanthanide's 4f shell in the core, it uses pslibrary's PAW files with an added f projector. That projector was set by agreement with VASP, so a repeat in VASP isn't wholly independent. "}, "run_times": ["melt and quench of 2 cells with the learned potential PET-MAD, 64 runs (162 atoms): 2,083 to 5,245 s each on 4 vCPUs (AMD EPYC, Intel Xeon).", "r²SCAN relaxation in our DFT code, 128 runs (162 atoms): 116 to 1,040 s each on 16 vCPUs (AMD EPYC, Intel Xeon).", "HSE06 single point in our DFT code, 4 runs (162 atoms): 441 to 1,067 s each on 16 vCPUs (AMD EPYC, Intel Xeon)."]}